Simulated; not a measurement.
{"material": "amorphous SiO₂/largely crystalline HfO₂ with an oxide layer of 50% Ag and 50% Tl", "family": "dipole layers between amorphous silica and largely crystalline hafnia", "design": {"dopant": "Ag", "codopant": "Tl", "share": 50}, "added_cations_1e14_per_cm2": {"Ag": 3.63, "Tl": 3.63}, "method": "Learned potentials made this structure. NEP89 quenched the two films, and PET-MAD relaxed them, and then, with every mass set to 25 u, melted the middle of the stack at 5000 K, held it at 3200 K for 4.5 ps, cooled it to 1400 K in 9 ps and then to 100 K, and relaxed it. r²SCAN at 500 eV (PAW, Γ point, dipole correction) then relaxed it for up to 12 steps, towards 0.12 eV/Å. Atoms tagged 0 stayed where the potentials put them, and those tagged 2 moved as one body. The undoped stacks' and crystalline oxides' values were calculated beforehand in the DFT code, with the same PAW files. A threshold shift is the vacuum step of a blank, which is the same stack with a layer of HfO₂, less this stack's.", "check_against_measurements": "This method missed its check: for six elements, differences between mean shifts were 0.32 V off, where 0.25 was allowed and predicting no change gives 0.44. That supports a large change's direction, and not its size. The other quantities are unchecked. No measured shift was compared for Ag. No measured shift was compared for Tl.", "limits": "There is no silicon channel, gate metal or fixed charge, and the layer was put at the interface by hand. The potentials have no explicit long-range electrostatics. PET-MAD's energies favour large dipoles more than r²SCAN's do, so it probably exaggerates differences between layers. The slab's free faces can set its gap. The melt's height is fixed by an assumed volume for each oxide, which the added thickness mostly repeats.", "note": "This is one small glass. Its step scatters from glass to glass by 0.6 to 1.2 V, depending on the layer, so only the mean of many is a prediction. A state's shares are as the DFT code divides it among the atoms, and another division would give other shares.", "zero_of_the_shifts": "The blank only adds HfO₂ to HfO₂, which should shift nothing, yet its vacuum step lies 0.26 ± 0.05 V from that of the stack with no layer, for an unknown cause. So the zero of these shifts is unsure by about that much, and those from the blank were mostly more negative than the measured ones.", "threshold_shift_of_all_cells_V": {"mean": -0.949, "standard_error": 0.081, "cells": 123, "mean_from_the_stack_with_no_layer": -0.672}, "r2SCAN": {"vacuum_step_hafnia_less_silica_eV": -0.266, "slab_gap_eV": 1.826, "highest_filled_state_shares": {"Si": 0.0, "O": 0.44, "Hf": 0.03, "Tl": 0.02, "Ag": 0.5}, "lowest_empty_state_shares": {"Si": 0.01, "O": 0.34, "Hf": 0.05, "Tl": 0.13, "Ag": 0.47}, "threshold_shift_V": -0.975, "largest_force_left_eV_per_angstrom": 0.23, "dopants": {"Ag": {"effective_coordination_number": 2.49, "oxygen_bond_angstrom": 2.275, "share_of_its_oxygens_on_Si": 0.38, "share_of_its_oxygens_on_Hf": 0.75}, "Tl": {"effective_coordination_number": 3.81, "oxygen_bond_angstrom": 2.588, "share_of_its_oxygens_on_Si": 0.47, "share_of_its_oxygens_on_Hf": 0.6}}, "Si_O_Si_bridges": 46, "oxygens_on_one_Si": 4, "O_O_bonds": 0}, "structure_from_the_learned_potentials": {"cell_angstrom": [10.5, 10.5, 29.0], "elements": "Si Si O O O O Si Si O Si Si Si O O Si O O O O O Si Si Si O Si Si O O Si Si O Si O O O O O Si Si O O O O O O O O O O O Si O Si O O O Si O O O Si O O O O O O O O Si Si O O O O O Hf Hf Hf O O O Hf O O O O O Hf O Hf O Hf O O O O Hf O O Hf O Hf Hf Hf O O Hf Hf O Hf O O O O O Hf O O O O O Hf Hf Hf O Hf O Hf O O O O O O Hf O O O O O Hf O Hf Tl O O Ag Tl Tl Ag Ag Ag O O Tl", "tags": "111011101000100000101010100111110001000011100110010010100101111001100101112111111212122221212121122212221112112222121112212121122211112222221121111111111111", "positions_angstrom": [[1.646, 0.638, 12.229], [8.126, 1.039, 9.27], [1.891, 5.764, 9.664], [2.651, 1.291, 7.302], [2.409, 10.044, 13.162], [9.456, 8.954, 11.869], [3.339, 8.685, 12.82], [8.625, 1.405, 6.193], [7.573, 7.322, 12.768], [2.862, 2.906, 7.233], [1.826, 6.92, 8.586], [10.411, 3.842, 6.143], [2.434, 7.455, 13.364], [6.499, 3.457, 7.466], [7.624, 4.631, 7.51], [4.256, 3.054, 6.311], [7.015, 5.874, 6.686], [8.949, 10.359, 5.77], [4.711, 8.746, 13.633], [7.37, 8.236, 5.645], [9.195, 0.086, 11.881], [3.783, 0.12, 7.34], [2.9, 4.557, 9.929], [3.461, 9.398, 6.309], [8.589, 7.648, 11.531], [7.291, 8.768, 8.851], [8.755, 1.414, 7.836], [8.577, 5.026, 13.476], [9.667, 4.924, 12.244], [7.625, 3.857, 10.329], [0.667, 4.422, 12.839], [4.999, 4.728, 12.018], [2.096, 7.242, 5.44], [6.136, 8.044, 7.961], [7.091, 1.838, 5.707], [3.638, 4.137, 12.871], [9.135, 4.276, 7.056], [0.604, 6.722, 5.927], [6.324, 7.329, 6.497], [3.176, 3.6, 8.691], [2.108, 2.063, 12.909], [0.079, 0.644, 12.543], [7.39, 2.357, 9.817], [7.843, 4.937, 9.074], [9.776, 2.42, 5.561], [7.668, 7.938, 10.21], [1.668, 8.382, 9.342], [1.421, 3.504, 6.726], [3.222, 7.095, 7.762], [9.024, 3.883, 11.184], [3.409, 7.758, 6.284], [8.639, 8.682, 7.892], [7.272, 6.034, 13.736], [4.869, 7.239, 5.775], [3.552, 8.729, 11.187], [10.0, 7.893, 5.662], [8.78, 8.806, 6.243], [2.009, 0.26, 10.685], [7.026, 10.352, 9.099], [6.329, 4.08, 11.31], [2.096, 3.616, 12.456], [5.754, 5.527, 13.232], [2.071, 3.555, 10.868], [5.224, 0.85, 7.115], [3.758, 9.966, 8.801], [9.657, 6.392, 11.512], [4.201, 5.208, 10.67], [0.204, 5.249, 5.306], [0.657, 6.54, 7.544], [2.741, 9.454, 9.973], [5.748, 2.313, 6.594], [9.252, 0.557, 10.311], [2.033, 9.298, 16.163], [6.201, 2.521, 20.014], [7.898, 2.498, 23.688], [8.603, 7.8, 17.901], [7.417, 5.985, 18.287], [4.779, 4.258, 19.546], [4.77, 7.744, 19.546], [0.895, 5.986, 20.064], [8.631, 0.721, 17.865], [2.648, 6.003, 23.682], [10.034, 7.762, 19.53], [10.34, 2.501, 23.631], [0.842, 0.796, 17.991], [7.9, 5.997, 23.683], [2.641, 9.502, 23.686], [10.293, 7.754, 21.674], [9.044, 7.75, 23.261], [3.656, 5.994, 19.922], [6.457, 9.498, 22.161], [0.913, 2.507, 19.958], [9.045, 0.747, 23.263], [0.864, 4.34, 18.049], [7.571, 4.245, 21.872], [6.148, 7.78, 18.033], [8.885, 2.459, 19.784], [3.792, 0.749, 23.261], [5.044, 0.748, 21.676], [7.573, 0.746, 21.875], [2.199, 2.512, 18.21], [5.044, 7.747, 21.674], [3.792, 7.751, 23.258], [3.794, 4.25, 23.263], [10.074, 0.742, 19.538], [8.882, 9.509, 19.785], [2.172, 2.746, 16.18], [1.208, 6.003, 22.155], [7.403, 9.511, 18.423], [8.882, 6.01, 19.687], [6.458, 5.997, 22.16], [7.572, 7.749, 21.873], [5.044, 4.248, 21.678], [10.295, 0.749, 21.675], [0.918, 9.498, 19.931], [10.34, 6.002, 23.628], [2.186, 5.997, 18.503], [6.194, 9.495, 20.022], [3.682, 2.53, 19.717], [2.322, 7.753, 21.867], [2.323, 0.752, 21.87], [3.369, 7.64, 18.02], [6.457, 2.495, 22.161], [7.422, 2.487, 18.415], [1.205, 9.502, 22.156], [8.599, 4.196, 17.939], [4.722, 0.744, 19.524], [10.336, 9.502, 23.631], [1.208, 2.501, 22.158], [2.646, 2.502, 23.687], [6.163, 0.753, 18.067], [7.954, 0.567, 12.709], [6.142, 4.21, 18.009], [3.396, 4.37, 17.989], [5.082, 9.498, 23.629], [9.045, 4.246, 23.259], [5.088, 2.498, 23.635], [5.09, 6.002, 23.634], [7.893, 9.498, 23.694], [2.322, 4.251, 21.872], [6.221, 5.983, 19.942], [10.018, 4.232, 19.53], [10.294, 4.247, 21.673], [2.206, 9.445, 18.17], [0.792, 8.217, 14.548], [0.872, 7.625, 18.066], [7.184, 6.373, 15.3], [2.368, 0.784, 15.358], [4.464, 7.112, 15.446], [10.361, 3.316, 15.65], [8.895, 7.785, 15.617], [10.158, 10.233, 16.242], [6.336, 9.919, 13.157], [3.35, 0.746, 17.994], [3.684, 9.471, 19.717], [4.426, 3.536, 15.675]]}, "structure_after_r2SCAN": {"cell_angstrom": [10.5, 10.5, 29.0], "elements": "Si Si O O O O Si Si O Si Si Si O O Si O O O O O Si Si Si O Si Si O O Si Si O Si O O O O O Si Si O O O O O O O O O O O Si O Si O O O Si O O O Si O O O O O O O O Si Si O O O O O Hf Hf Hf O O O Hf O O O O O Hf O Hf O Hf O O O O Hf O O Hf O Hf Hf Hf O O Hf Hf O Hf O O O O O Hf O O O O O Hf Hf Hf O Hf O Hf O O O O O O Hf O O O O O Hf O Hf Tl O O Ag Tl Tl Ag Ag Ag O O Tl", "tags": "111011101000100000101010100111110001000011100110010010100101111001100101112111111212122221212121122212221112112222121112212121122211112222221121111111111111", "positions_angstrom": [[1.771, 0.587, 12.18], [8.105, 1.055, 9.284], [1.846, 5.761, 9.648], [2.651, 1.291, 7.302], [2.765, 10.161, 13.038], [9.32, 8.888, 11.789], [3.464, 8.684, 12.749], [8.625, 1.405, 6.193], [7.471, 7.254, 12.778], [2.862, 2.906, 7.233], [1.826, 6.92, 8.586], [10.411, 3.842, 6.143], [2.454, 7.519, 13.214], [6.499, 3.457, 7.466], [7.624, 4.631, 7.51], [4.256, 3.054, 6.311], [7.015, 5.874, 6.686], [8.949, 10.359, 5.77], [4.842, 8.585, 13.553], [7.37, 8.236, 5.645], [9.252, 0.004, 11.966], [3.783, 0.12, 7.34], [2.85, 4.559, 9.915], [3.461, 9.398, 6.309], [8.456, 7.577, 11.517], [7.291, 8.768, 8.851], [8.755, 1.414, 7.836], [8.468, 4.993, 13.459], [9.563, 4.893, 12.23], [7.554, 3.849, 10.311], [0.566, 4.428, 12.794], [4.916, 4.713, 11.991], [2.096, 7.242, 5.44], [6.136, 8.044, 7.961], [7.091, 1.838, 5.707], [3.542, 4.131, 12.818], [9.135, 4.276, 7.056], [0.604, 6.722, 5.927], [6.324, 7.329, 6.497], [3.176, 3.6, 8.691], [2.011, 2.072, 12.799], [0.226, 0.34, 12.538], [7.312, 2.359, 9.768], [7.843, 4.937, 9.074], [9.776, 2.42, 5.561], [7.559, 7.888, 10.194], [1.66, 8.378, 9.328], [1.421, 3.504, 6.726], [3.222, 7.095, 7.762], [8.931, 3.822, 11.195], [3.409, 7.758, 6.284], [8.639, 8.682, 7.892], [7.154, 5.969, 13.767], [4.869, 7.239, 5.775], [3.638, 8.691, 11.101], [10.0, 7.893, 5.662], [8.78, 8.806, 6.243], [2.026, 0.238, 10.613], [7.026, 10.352, 9.099], [6.243, 4.061, 11.264], [1.991, 3.626, 12.414], [5.674, 5.462, 13.216], [1.978, 3.579, 10.824], [5.224, 0.85, 7.115], [3.758, 9.966, 8.801], [9.521, 6.334, 11.463], [4.141, 5.22, 10.649], [0.204, 5.249, 5.306], [0.657, 6.54, 7.544], [2.763, 9.422, 9.955], [5.748, 2.313, 6.594], [9.131, 0.639, 10.464], [1.698, 9.293, 15.73], [5.63, 2.58, 19.528], [7.313, 2.553, 23.201], [8.061, 7.929, 17.427], [6.884, 6.032, 17.658], [4.242, 4.333, 19.064], [4.233, 7.78, 19.058], [0.304, 6.038, 19.584], [8.053, 0.8, 17.39], [2.063, 6.057, 23.194], [9.458, 7.832, 19.045], [9.755, 2.555, 23.144], [0.261, 0.811, 17.489], [7.315, 6.051, 23.196], [2.057, 9.556, 23.198], [9.709, 7.808, 21.187], [8.46, 7.804, 22.773], [3.083, 6.048, 19.484], [5.873, 9.552, 21.673], [0.344, 2.559, 19.469], [8.461, 0.802, 22.776], [0.289, 4.389, 17.566], [6.986, 4.299, 21.384], [5.59, 7.858, 17.516], [8.313, 2.516, 19.32], [3.207, 0.804, 22.774], [4.459, 0.802, 21.189], [6.988, 0.8, 21.387], [1.657, 2.587, 17.792], [4.46, 7.802, 21.187], [3.207, 7.805, 22.77], [3.209, 4.304, 22.775], [9.501, 0.794, 19.041], [8.301, 9.587, 19.317], [1.696, 2.84, 15.736], [0.624, 6.057, 21.667], [6.836, 9.586, 17.943], [8.315, 6.072, 19.104], [5.873, 6.051, 21.672], [6.987, 7.804, 21.385], [4.459, 4.303, 21.19], [9.71, 0.804, 21.188], [0.339, 9.557, 19.458], [9.756, 6.056, 23.141], [1.636, 6.042, 18.061], [5.616, 9.546, 19.535], [3.122, 2.593, 19.269], [1.737, 7.808, 21.379], [1.738, 0.807, 21.382], [2.823, 7.654, 17.56], [5.872, 2.55, 21.674], [6.867, 2.537, 17.942], [0.621, 9.557, 21.668], [8.058, 4.203, 17.435], [4.162, 0.801, 19.053], [9.751, 9.557, 23.143], [0.624, 2.556, 21.67], [2.062, 2.556, 23.199], [5.579, 0.818, 17.583], [8.21, 0.446, 13.089], [5.586, 4.255, 17.495], [2.835, 4.422, 17.557], [4.498, 9.552, 23.141], [8.46, 4.301, 22.771], [4.504, 2.552, 23.147], [4.506, 6.056, 23.147], [7.308, 9.553, 23.206], [1.738, 4.306, 21.384], [5.653, 6.044, 19.402], [9.432, 4.295, 19.047], [9.71, 4.302, 21.185], [1.65, 9.488, 17.721], [0.576, 8.065, 14.265], [0.318, 7.691, 17.594], [7.04, 6.226, 15.34], [1.672, 0.8, 15.146], [4.067, 6.854, 15.277], [9.811, 3.286, 15.395], [8.655, 8.074, 15.318], [9.342, 10.846, 15.347], [6.512, 9.788, 13.446], [2.787, 0.828, 17.542], [3.12, 9.516, 19.221], [4.08, 2.959, 15.373]]}, "run_times": ["melt and quench of 2 cells with the learned potential PET-MAD, 64 runs (156 atoms): 1,989 to 6,281 s each on 4 vCPUs (AMD EPYC, Intel Xeon).", "r²SCAN relaxation, 124 runs (156 atoms): 122 to 889 s each on 16 vCPUs (AMD EPYC, Intel Xeon).", "HSE06 single point, 4 runs (156 atoms): 450 to 810 s each on 16 vCPUs (AMD EPYC, Intel Xeon)."]}